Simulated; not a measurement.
{"formula": "Rb2AuH", "space_group": "Cmcm", "property": "electric field gradients and quadrupole couplings", "method": {"name": "r²SCAN+rVV10", "program": "dft", "known_error": "These runs use's own PAW data, which differ from the ground state's."}, "notes": ["The gradients are for atoms at rest. Vzz is the tensor's principal value of largest size. A coupling is the size of eQVzz/h, for the isotope's tabulated quadrupole moment Q (Stone, IAEA, INDC(NDS)-0833, 2021). A site's number counts its element's sites in the structure's order.", "Spin–orbit coupling is left out, which can move the gradients at and beside Au. In our tests it moved some heavy elements' by next to nothing, and Bi's in Bi₂Se₃ by over half.", "Our tests had no ²H."], "caution": "The crystal's structure or ground state is in some doubt; see the notes after the results.", "structure": {"cell": {"a": 4.561, "b": 24.246, "c": 4.61}, "sites": [["Rb", "4c", 0, 0.074, 0.25], ["Rb", "4c", 0, 0.3108, 0.25], ["Au", "4c", 0, 0.4643, 0.25], ["H", "4c", 0, 0.1926, 0.25]], "relaxed_in": "r²SCAN+rVV10", "starting_structure": "a calculated one from the Alexandria database"}, "values": {"sites": {"Rb1": {"Vzz_1e21_V_per_m2": 1.72, "asymmetry": 0.73, "isotope": "87Rb", "quadrupole_coupling_size_MHz": 5.56, "highest_NQR_line_MHz": 3.02}, "Rb2": {"Vzz_1e21_V_per_m2": -2.87, "asymmetry": 0.13, "isotope": "87Rb", "quadrupole_coupling_size_MHz": 9.26, "highest_NQR_line_MHz": 4.64}, "Au": {"Vzz_1e21_V_per_m2": 19.6, "asymmetry": 0.23, "Vzz_axis": "along a", "isotope": "197Au", "quadrupole_coupling_size_MHz": 259, "highest_NQR_line_MHz": 131}, "H": {"Vzz_1e21_V_per_m2": 0.07, "asymmetry": 0.03, "isotope": "2H", "quadrupole_coupling_size_MHz": 0.0048, "highest_NQR_line_MHz": 0.0037}}}, "ground_state": {"method": "r²SCAN+rVV10", "program": "dft", "energy_above_hull_meV_per_atom": 30, "magnetic_order": "none"}, "notes_on_the_results": {"notes": ["By Löwdin's projections in the DFT code, Au's d orbitals hold 9.92 electrons, and dxy + dx²−y² − (dxz + dyz)/2 − dz² is −0.01, with z along the axis of Vzz. These counts move charge from anions to cations, so they compare only between sites with like neighbours, and to about 0.03 electron. A positive imbalance makes Vzz more positive, but uneven p orbitals, which aren't counted, often outweigh it.", "The gradient at Au is less sure than the known error says. Those of linear gold(I) were 11 to 38% too small, and those of square-planar gold(III) up to 1.9 mm/s off, most of all where the measured one is near zero.", "The remaining notes are on the crystal's structure and ground state.", "At its size, the gap in r²SCAN+rVV10 is typically 20 to 40% too narrow, by our tests, and can be under half the real one."]}, "run_times": {"this_property": ["r²SCAN+rVV10 single point with electric field gradients (8 atoms, 160 k-points): 25 s on 4 vCPUs (Intel Xeon).", "r²SCAN+rVV10 single point (8 atoms, 160 k-points): 32 s on 4 vCPUs (Intel Xeon).", "Together these used 3.8 vCPU-minutes."]}}